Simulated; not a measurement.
{"formula": "Zn2Mo3O8", "space_group": "P6_3mc", "property": "core-level shift in X-ray photoemission", "of": {"line": "Mo 3d", "reference": "molybdenum, in space group 229"}, "method": {"name": "r²SCAN without a U or spin–orbit coupling, with a core electron taken out of one atom in a supercell of 78 atoms, and the valence electrons relaxed (ΔSCF). Our own script subtracts the reference crystal's result", "program": "VASP 6.6.1, with our DFT code and pydefect 0.10.1 for a charged supercell's images", "known_error": "In our tests on 16 lines of oxides with a gap, 11 shifts were 0.4 to 1.5 eV above the measured ones, by 1.1 on average, and the others, which were Ti's and those of the narrow-gap Bi₂O₂Se, were up to 0.8 below them."}, "notes": ["The hole leaves the supercell charged. The screening part includes a correction of +0.35 eV for its periodic images, with the electrons' permittivity of 4.5 to 7.1 that our DFT code gives in r²SCAN.", "Counted from the valence band's top, as the known error's measurements of such crystals are too, a shift tells as much of that top as of the atom's charge. Counted from the Fermi level, as most spectra are, the line would lie higher by up to that top's real distance from the conduction band. The top is r²SCAN's, whose error differs between kinds of state, so a small shift between two crystals with unlike tops may be the functional's.", "A positive shift is a higher binding energy than the reference's. The initial-state part is from the level's depth in the ground state, and the screening part is positive where the hole is screened less well than in the reference. Satellites, vibrations and surfaces are left out.", "The level's depth is from the crystal's own cell, and the screening part from two runs of the supercell with the same settings, with the hole and without. There the hole's atom is a species of its own, and the others may have softer PAW files.", "The reference was calculated at its measured structure.", "The remaining notes are on the crystal's structure and ground state.", "In our tests on oxides, the gap in r²SCAN with a U missed measured ones by 0.5 eV on average, and was about as often too wide as too narrow.", "A U works against bonds between atoms of Mo or W, and favours moments in their place: in our tests with r²SCAN, it removed the pairs of MoO₂'s measured structure, and took the real La₂Mo₂O₇ from 9 to 67 meV per atom above the hull. This crystal has such bonds, so its energy above the hull is probably too high."], "structure": {"cell": {"a": 5.773, "c": 9.91}, "sites": [["Zn", "2b", "1/3", "2/3", 0], ["Zn", "2b", "1/3", "2/3", 0.4318], ["Mo", "6c", 0.1454, 0.8546, 0.6982], ["O", "2a", 0, 0, 0.0554], ["O", "2b", "1/3", "2/3", 0.8039], ["O", "6c", 0.1669, 0.8331, 0.3146], ["O", "6c", 0.4882, 0.5118, 0.5831]], "relaxed_in": "r²SCAN+U (U = 2.7 eV on Mo)", "starting_structure": "a measured one from the Crystallography Open Database"}, "values": {"binding_energy_from_the_valence_band_top_eV": 229.13, "binding_energy_shift_eV": 1.23, "initial_state_part_eV": 0.36, "screening_part_eV": 0.87, "counted_from": "the valence band's top", "reference_counted_from": "the Fermi level"}, "ground_state": {"method": "r²SCAN+U", "program": "our DFT code", "energy_above_hull_meV_per_atom": 94, "magnetic_order": "none"}, "run_times": {"this_property": ["Our DFT code, r²SCAN DFPT permittivity and Born charges with their ground state (26 atoms, 75 k-points, 144-point k-mesh for the field's response in a reduced basis): 2.0 min on 16 vCPUs (AMD EPYC).", "pydefect, image-charge correction: 2 s on 4 vCPUs (Intel Xeon).", "Its runs, timed or not, include those on its reference."]}}